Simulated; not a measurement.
{"formula": "SrPt2Al2", "space_group": "I4/mmm", "property": "electric field gradients and quadrupole couplings", "method": {"name": "r²SCAN", "program": "dft", "known_error": "These runs use's own PAW data, which differ from the ground state's."}, "notes": ["The gradients are for atoms at rest. Vzz is the tensor's principal value of largest size. A coupling is the size of eQVzz/h, for the isotope's tabulated quadrupole moment Q (Stone, IAEA, INDC(NDS)-0833, 2021).", "Spin–orbit coupling is left out, which can move the gradients at and beside Pt. In our tests it moved some heavy elements' by next to nothing, and Bi's in Bi₂Se₃ by over half.", "We haven't compared a gradient at Pt with measurement, so the known error doesn't cover it."], "caution": "Some of these results are doubtful; see the notes after them.", "structure": {"cell": {"a": 4.183, "c": 11.329}, "sites": [["Sr", "2a", 0, 0, 0], ["Pt", "4e", 0, 0, 0.3743], ["Al", "4d", 0, 0.5, 0.25]], "relaxed_in": "r²SCAN", "starting_structure": "a calculated one from the Open Quantum Materials Database"}, "values": {"sites": {"Sr": {"Vzz_1e21_V_per_m2": 4.96, "asymmetry": 0.0, "isotope": "87Sr", "quadrupole_coupling_size_MHz": 36.6, "highest_NQR_line_MHz": 6.1}, "Pt": {"Vzz_1e21_V_per_m2": -13.2, "asymmetry": 0.0, "Vzz_axis": "along c"}, "Al": {"Vzz_1e21_V_per_m2": -0.36, "asymmetry": 0.0, "isotope": "27Al", "quadrupole_coupling_size_MHz": 1.29, "highest_NQR_line_MHz": 0.386}}}, "ground_state": {"method": "r²SCAN", "program": "dft", "energy_above_hull_meV_per_atom": 0, "magnetic_order": "none"}, "notes_on_the_results": {"notes": ["By Löwdin's projections in the DFT code, Pt's d orbitals hold 9.09 electrons, and dxy + dx²−y² − (dxz + dyz)/2 − dz² is +0.02, with z along the axis of Vzz. These counts move charge from anions to cations, so they compare only between sites with like neighbours, and to about 0.03 electron. A positive imbalance makes Vzz more positive, but uneven p orbitals, which aren't counted, often outweigh it.", "The gradient at Pt is what is left of large parts that cancel.", "At Sr and Al, a coarser mesh of k-points may change the gradient by up to a quarter, or by 0.04 × 10²¹ V/m² where it is small."]}, "run_times": {"this_property": ["r²SCAN single point with electric field gradients (5 atoms, 4,000 k-points): 46 s on 4 vCPUs (Intel Xeon).", "r²SCAN single point with electric field gradients on a coarser k-mesh as a check (5 atoms, 1,944 k-points): 38 s on 4 vCPUs (Intel Xeon).", "r²SCAN single point (5 atoms, 864 k-points): 8 s on 4 vCPUs (AMD EPYC).", "Together these used 6.1 vCPU-minutes."]}}